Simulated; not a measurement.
{"formula": "MnF2", "space_group": "P4_2/mnm", "property": "the gap and the moments in a hybrid functional", "method": {"name": "a hybrid functional, starting from the crystal as relaxed in r²SCAN+U (U = 1.7 eV on Mn)", "program": "dft", "settings": {"hybrid": "r2SCAN0"}, "run_in": "r²SCAN0", "as_run": ["The DFT code calculated the crystal as relaxed in r²SCAN+U, with no atom moved and in its magnetic order, in r²SCAN0, which has 25% exact exchange at every range, with the rest of exchange and correlation from r²SCAN."], "in_general": "Bands and any moments are made self-consistent in the hybrid from the ground state's magnetic order, with atoms held and without spin–orbit coupling. The less a crystal screens, the more exact exchange it needs. In our tests against 125 nonmagnetic solids' measured gaps, HSE06 was mostly nearer where PBE0 gave under 5 eV, which averaged 0.5 too wide. PBE0 was nearer above. Beyond 6.5 eV both fell short. The DFT code gives the levels and the moments, and our own scripts find the band edges among them."}, "notes": ["The DFT code calculated the crystal as relaxed in r²SCAN+U, with no atom moved and in its magnetic order, in r²SCAN0, which has 25% exact exchange at every range, with the rest of exchange and correlation from r²SCAN."], "values": {"band_gap_by_r²SCAN0_in_eV": 6.08}, "structure": {"cell": {"a": 4.887, "c": 3.319}, "sites": [["Mn", "2a", 0, 0, 0], ["F", "4f", 0.3051, 0.3051, 0]], "relaxed_in": "r²SCAN+U (U = 1.7 eV on Mn)", "starting_structure": "a measured one from the Crystallography Open Database"}, "notes_on_the_results": {"notes": ["Band gap (r²SCAN0): 6.08 eV, indirect, from X to Γ. The least direct gap is 6.11 eV, at Γ. r²SCAN+U's own gap is 3.65 eV, and its least direct gap is 3.69 eV.", "Moments in r²SCAN0: Mn 4.30 (4.26 before) μB, with a net moment of 0.00 μB per formula unit."]}, "run_times": {"this_calculation": ["r²SCAN0 single point with band energies (6 atoms, 64 k-points, bands at 2 k-points, spin-polarised): 16 s on 16 vCPUs (Intel Xeon)."]}}